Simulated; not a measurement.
{"formula": "TiCoSb", "space_group": "F-43m", "property": "relaxed structure and ground state", "method": {"name": "PBE+D3", "program": "dft", "in_general": "The crystal is relaxed with density functional theory in a plane-wave PAW code, using PBE+D3, with spin. That is PBE, a GGA functional, with the D3(BJ) correction for dispersion forces. DFT starts from a learned potential's guess (PET-MAD or PET-OMat) where that lies near the starting structure, and from the starting structure too where the guess goes far. A few collinear magnetic orders are tried wherever a moment survives, and the relaxation keeps the starting symmetry unless such an order lowers it. All this is at 0 K, for perfectly ordered crystals, without zero-point energy, spin–orbit coupling or a Hubbard U."}, "values": {"volume_Å3_per_atom": 16.43, "density_g_per_cm3": 7.7, "formation_energy_eV_per_atom": -0.703, "band_gap_eV": 1.11, "least_direct_gap_eV": 1.81, "magnetic_order": "none"}, "structure": {"cell": {"a": 5.82}, "sites": [["Ti", "4a", 0, 0, 0], ["Co", "4c", 0.25, 0.25, 0.25], ["Sb", "4b", 0.5, 0.5, 0.5]], "relaxed_in": "PBE+D3", "starting_structure": "a calculated one from the Materials Project", "before_relaxation": {"space_group": "F-43m", "cell": {"a": 5.857}, "sites": [["Ti", "4a", 0, 0, 0], ["Co", "4c", 0.25, 0.25, 0.25], ["Sb", "4b", 0.5, 0.5, 0.5]]}}, "notes_on_the_results": {"notes": ["Relaxed TiCoSb: space group F-43m, 3 atoms in the primitive cell, 16.43 Å³ per atom, 7.70 g/cm³", "Neighbours: Ti has 4 Co at 2.52 Å and 6 Sb at 2.91 Å. Co has 4 Sb at 2.52 Å and 4 Ti at 2.52 Å. Sb has 4 Co at 2.52 Å and 6 Ti at 2.91 Å.", "Formation energy: −0.703 eV per atom, from ω-Ti (space group P6/mmm; PBE+D3 puts this form 15 meV per atom lower than hcp Ti), ferromagnetic hcp Co (space group P6_3/mmc) and rhombohedral Sb (space group R-3m).", "Magnetism: no moments survive from a start with parallel spins.", "Band gap (PBE+D3): 1.11 eV, indirect, from Γ to X. The least direct gap is 1.81 eV, at a point near k = (0.21, 0.21, 0). Here k is in the reciprocal axes of the conventional cell."]}, "run_times": {"this_calculation": ["PBE+D3 single point, 2 runs (3 atoms): 4 s (6×6×6 k-mesh, spin-polarised) and 4 s (9×9×9 k-mesh) on 4 vCPUs (AMD EPYC).", "PBE+D3 relaxation (3 atoms, 6×6×6 k-mesh, 5 steps): 4 s on 4 vCPUs (AMD EPYC).", "PBE+D3 single point with band energies, 3 runs (3 atoms, 6×6×6 k-mesh): from 3 s (bands at 15 k-points) to 4 s (bands at 19 k-points) on 4 vCPUs (AMD EPYC), summing to 11 s.", "s-dftd3, D3 dispersion energies at several volumes (3 atoms): 1 s on 4 vCPUs (AMD EPYC).", "Together these used 96 vCPU-seconds."]}}